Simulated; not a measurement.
{"material": "amorphous SiO₂/largely crystalline HfO₂ with an oxide layer of 50% Ag and 50% Tl", "family": "dipole layers between amorphous silica and largely crystalline hafnia", "design": {"dopant": "Ag", "codopant": "Tl", "share": 50}, "added_cations_1e14_per_cm2": {"Ag": 3.63, "Tl": 3.63}, "method": "Learned potentials made this structure. NEP89 quenched the two films, and PET-MAD relaxed them, and then, with every mass set to 25 u, melted the middle of the stack at 5000 K, held it at 3200 K for 4.5 ps, cooled it to 1400 K in 9 ps and then to 100 K, and relaxed it. r²SCAN at 500 eV (PAW, Γ point, dipole correction) then relaxed it for up to 12 steps, towards 0.12 eV/Å. Atoms tagged 0 stayed where the potentials put them, and those tagged 2 moved as one body. The undoped stacks' and crystalline oxides' values were calculated beforehand in the DFT code, with the same PAW files. A threshold shift is the vacuum step of a blank, which is the same stack with a layer of HfO₂, less this stack's.", "check_against_measurements": "This method missed its check: for six elements, differences between mean shifts were 0.32 V off, where 0.25 was allowed and predicting no change gives 0.44. That supports a large change's direction, and not its size. The other quantities are unchecked. No measured shift was compared for Ag. No measured shift was compared for Tl.", "limits": "There is no silicon channel, gate metal or fixed charge, and the layer was put at the interface by hand. The potentials have no explicit long-range electrostatics. PET-MAD's energies favour large dipoles more than r²SCAN's do, so it probably exaggerates differences between layers. The slab's free faces can set its gap. The melt's height is fixed by an assumed volume for each oxide, which the added thickness mostly repeats.", "note": "This is one small glass. Its step scatters from glass to glass by 0.6 to 1.2 V, depending on the layer, so only the mean of many is a prediction. A state's shares are as the DFT code divides it among the atoms, and another division would give other shares.", "zero_of_the_shifts": "The blank only adds HfO₂ to HfO₂, which should shift nothing, yet its vacuum step lies 0.26 ± 0.05 V from that of the stack with no layer, for an unknown cause. So the zero of these shifts is unsure by about that much, and those from the blank were mostly more negative than the measured ones.", "threshold_shift_of_all_cells_V": {"mean": -0.949, "standard_error": 0.081, "cells": 123, "mean_from_the_stack_with_no_layer": -0.672}, "r2SCAN": {"vacuum_step_hafnia_less_silica_eV": -0.372, "slab_gap_eV": 2.846, "highest_filled_state_shares": {"O": 0.46, "Si": 0.0, "Hf": 0.04, "Tl": 0.0, "Ag": 0.49}, "lowest_empty_state_shares": {"O": 0.48, "Si": 0.09, "Hf": 0.01, "Tl": 0.02, "Ag": 0.4}, "threshold_shift_V": -0.998, "largest_force_left_eV_per_angstrom": 0.041, "dopants": {"Ag": {"effective_coordination_number": 2.18, "oxygen_bond_angstrom": 2.169, "share_of_its_oxygens_on_Si": 0.43, "share_of_its_oxygens_on_Hf": 0.71}, "Tl": {"effective_coordination_number": 2.99, "oxygen_bond_angstrom": 2.618, "share_of_its_oxygens_on_Si": 0.36, "share_of_its_oxygens_on_Hf": 0.71}}, "Si_O_Si_bridges": 45, "oxygens_on_one_Si": 7, "O_O_bonds": 0}, "structure_from_the_learned_potentials": {"cell_angstrom": [10.5, 10.5, 29.0], "elements": "O O Si O O O O Si Si O O Si O O O Si O O Si Si Si O O Si O O O Si O O Si Si O O O O O Si Si O O O Si Si O O Si O O Si O O O O O O O O O Si O Si Si O O O O Si Si O O Si Hf O O O Hf Hf O O O Hf O Hf O Hf Hf O O Hf Hf O O O O Hf O O O O Hf Hf O Hf Hf O O O O O O O O O Hf Hf Hf Hf O O O O O Hf O O Hf O O O O Hf O O O Hf Hf O O O Hf O O O Tl Ag Ag O Ag Ag O Tl O Tl O Tl", "tags": "100010111010110001101101111100110011101101010001000101011110010100001000112212121111212222222122211212122112112211121222122111111112122211221221111111111111", "positions_angstrom": [[9.606, 2.957, 10.24], [0.514, 7.755, 8.167], [7.578, 5.099, 6.205], [5.448, 2.96, 7.56], [10.208, 0.908, 11.539], [6.96, 9.418, 5.988], [6.404, 9.582, 13.76], [9.123, 4.468, 10.684], [3.581, 10.22, 9.754], [1.35, 4.02, 5.621], [9.087, 10.094, 13.688], [0.034, 3.964, 6.605], [2.684, 0.096, 11.104], [3.825, 8.427, 10.044], [3.249, 5.728, 5.851], [6.077, 6.374, 8.459], [7.47, 6.648, 5.632], [9.718, 8.845, 11.423], [9.268, 1.343, 10.294], [3.808, 7.034, 6.615], [6.076, 3.828, 10.593], [7.564, 4.379, 10.233], [5.039, 7.69, 5.786], [10.063, 4.483, 13.813], [3.737, 6.173, 11.386], [7.84, 0.6, 10.65], [6.085, 2.236, 10.572], [5.327, 6.242, 11.543], [6.71, 7.757, 7.892], [0.316, 5.029, 7.797], [6.387, 0.78, 9.905], [2.437, 9.486, 12.263], [4.504, 6.445, 7.989], [2.979, 3.756, 7.692], [9.316, 4.629, 12.295], [5.171, 10.334, 10.309], [9.899, 5.746, 9.96], [4.164, 3.02, 8.516], [10.102, 10.032, 12.423], [8.97, 6.149, 17.281], [4.05, 3.232, 5.368], [1.958, 6.305, 9.617], [5.555, 2.891, 5.953], [7.738, 9.988, 14.625], [9.461, 0.794, 8.799], [3.743, 1.508, 8.925], [9.966, 0.881, 7.27], [9.226, 3.459, 14.75], [0.534, 10.145, 6.957], [2.902, 4.169, 6.101], [2.411, 9.718, 8.696], [6.128, 6.58, 10.108], [6.595, 4.036, 5.441], [5.758, 4.714, 11.943], [0.008, 2.388, 6.993], [3.819, 9.364, 13.101], [5.707, 7.384, 12.618], [1.942, 8.023, 11.71], [1.119, 9.968, 13.112], [0.559, 6.25, 8.808], [9.084, 4.483, 6.04], [5.143, 8.557, 13.644], [1.488, 8.949, 7.611], [4.759, 4.1, 9.647], [8.576, 0.774, 6.46], [6.12, 1.372, 5.778], [6.996, 5.216, 7.741], [7.029, 0.372, 6.714], [2.855, 7.275, 10.576], [2.605, 8.134, 6.725], [6.599, 0.377, 8.339], [6.583, 7.89, 6.268], [4.328, 3.693, 19.5], [0.486, 3.25, 18.831], [6.564, 5.47, 23.624], [1.645, 0.222, 21.817], [9.102, 3.845, 19.416], [2.756, 8.969, 22.099], [2.882, 1.893, 19.983], [9.422, 3.72, 21.619], [8.285, 0.406, 17.75], [3.585, 8.823, 16.522], [7.612, 0.998, 15.222], [8.976, 2.141, 16.221], [4.122, 1.972, 23.588], [1.533, 4.979, 18.595], [0.17, 0.218, 23.205], [4.175, 0.223, 21.624], [9.371, 1.972, 23.579], [2.759, 1.972, 22.108], [8.006, 5.469, 22.096], [9.369, 5.474, 23.575], [6.566, 8.965, 23.624], [10.403, 5.648, 19.484], [1.313, 1.97, 23.632], [5.421, 0.216, 23.208], [4.173, 3.719, 21.624], [5.697, 9.374, 19.315], [5.398, 9.912, 16.66], [6.892, 3.717, 21.817], [4.949, 7.356, 19.501], [5.42, 7.217, 23.202], [1.089, 4.045, 13.572], [5.42, 3.718, 23.209], [8.008, 1.969, 22.101], [7.957, 5.386, 19.994], [5.329, 5.364, 19.22], [1.643, 3.72, 21.818], [0.612, 0.408, 19.1], [10.113, 8.253, 17.987], [9.42, 7.218, 21.612], [6.892, 0.218, 21.814], [2.872, 5.358, 19.985], [3.245, 8.941, 20.026], [9.244, 0.25, 19.506], [0.168, 3.72, 23.207], [7.009, 9.326, 17.605], [2.756, 5.471, 22.102], [1.312, 5.472, 23.626], [9.424, 0.223, 21.617], [8.345, 3.34, 17.612], [4.17, 7.217, 21.618], [6.565, 1.966, 23.628], [4.269, 0.268, 19.506], [8.351, 8.987, 19.918], [0.407, 1.708, 16.53], [1.718, 1.725, 18.158], [5.306, 1.987, 19.013], [1.685, 8.375, 15.913], [6.889, 7.421, 18.364], [1.308, 5.808, 16.816], [0.167, 7.219, 23.199], [3.917, 7.464, 17.831], [1.639, 7.22, 21.807], [4.122, 8.968, 23.574], [8.006, 8.968, 22.094], [10.418, 7.08, 16.296], [8.414, 2.01, 20.025], [6.89, 7.219, 21.806], [1.314, 8.966, 23.624], [8.88, 7.061, 19.164], [9.372, 8.97, 23.569], [4.121, 5.472, 23.579], [4.61, 7.924, 15.021], [2.902, 4.968, 14.94], [9.969, 7.204, 12.731], [0.807, 10.291, 15.691], [7.983, 8.877, 15.792], [7.754, 8.27, 10.647], [1.414, 8.512, 19.069], [2.966, 3.527, 17.932], [5.268, 1.893, 16.331], [10.018, 6.004, 14.501], [1.94, 3.019, 11.503], [3.125, 0.203, 17.732], [6.732, 5.458, 16.665]]}, "structure_after_r2SCAN": {"cell_angstrom": [10.5, 10.5, 29.0], "elements": "O O Si O O O O Si Si O O Si O O O Si O O Si Si Si O O Si O O O Si O O Si Si O O O O O Si Si O O O Si Si O O Si O O Si O O O O O O O O O Si O Si Si O O O O Si Si O O Si Hf O O O Hf Hf O O O Hf O Hf O Hf Hf O O Hf Hf O O O O Hf O O O O Hf Hf O Hf Hf O O O O O O O O O Hf Hf Hf Hf O O O O O Hf O O Hf O O O O Hf O O O Hf Hf O O O Hf O O O Tl Ag Ag O Ag Ag O Tl O Tl O Tl", "tags": "100010111010110001101101111100110011101101010001000101011110010100001000112212121111212222222122211212122112112211121222122111111112122211221221111111111111", "positions_angstrom": [[9.627, 2.954, 10.184], [0.514, 7.755, 8.167], [7.578, 5.099, 6.205], [5.448, 2.96, 7.56], [10.221, 0.901, 11.51], [6.96, 9.418, 5.988], [6.384, 9.568, 13.647], [9.107, 4.449, 10.626], [3.587, 10.179, 9.761], [1.35, 4.02, 5.621], [9.063, 10.042, 13.581], [0.034, 3.964, 6.605], [2.69, 0.056, 11.102], [3.816, 8.394, 10.019], [3.249, 5.728, 5.851], [6.077, 6.374, 8.459], [7.47, 6.648, 5.632], [9.757, 8.831, 11.329], [9.269, 1.349, 10.286], [3.808, 7.034, 6.615], [6.072, 3.794, 10.582], [7.553, 4.321, 10.17], [5.039, 7.69, 5.786], [10.076, 4.378, 13.693], [3.753, 6.132, 11.358], [7.838, 0.627, 10.645], [6.031, 2.206, 10.591], [5.342, 6.198, 11.516], [6.71, 7.757, 7.892], [0.316, 5.029, 7.797], [6.378, 0.769, 9.906], [2.432, 9.436, 12.251], [4.504, 6.445, 7.989], [2.979, 3.756, 7.692], [9.264, 4.586, 12.227], [5.176, 10.296, 10.29], [9.872, 5.748, 9.925], [4.164, 3.02, 8.516], [10.115, 10.004, 12.363], [9.043, 5.991, 17.076], [4.05, 3.232, 5.368], [1.959, 6.278, 9.604], [5.555, 2.891, 5.953], [7.725, 9.907, 14.524], [9.461, 0.794, 8.799], [3.743, 1.508, 8.925], [9.966, 0.881, 7.27], [9.276, 3.326, 14.62], [0.534, 10.145, 6.957], [2.902, 4.169, 6.101], [2.411, 9.718, 8.696], [6.143, 6.543, 10.091], [6.595, 4.036, 5.441], [5.783, 4.682, 11.931], [0.008, 2.388, 6.993], [3.815, 9.307, 13.076], [5.75, 7.371, 12.529], [1.948, 7.972, 11.696], [1.111, 9.926, 13.072], [0.559, 6.25, 8.808], [9.084, 4.483, 6.04], [5.161, 8.507, 13.573], [1.488, 8.949, 7.611], [4.765, 4.096, 9.636], [8.576, 0.774, 6.46], [6.12, 1.372, 5.778], [6.996, 5.216, 7.741], [7.029, 0.372, 6.714], [2.863, 7.235, 10.567], [2.605, 8.134, 6.725], [6.599, 0.377, 8.339], [6.583, 7.89, 6.268], [4.44, 3.454, 19.296], [0.624, 3.07, 18.665], [6.679, 5.237, 23.423], [1.76, -0.011, 21.617], [9.244, 3.622, 19.257], [2.871, 8.736, 21.899], [2.993, 1.673, 19.781], [9.537, 3.487, 21.419], [8.401, 0.209, 17.565], [3.636, 8.63, 16.436], [7.592, 0.912, 15.117], [9.039, 1.979, 16.079], [4.237, 1.739, 23.388], [1.659, 4.798, 18.395], [0.285, -0.014, 23.004], [4.29, -0.01, 21.423], [9.486, 1.739, 23.379], [2.874, 1.739, 21.908], [8.121, 5.236, 21.896], [9.484, 5.242, 23.375], [6.681, 8.732, 23.424], [10.51, 5.449, 19.249], [1.428, 1.737, 23.431], [5.536, -0.017, 23.008], [4.288, 3.486, 21.424], [5.777, 9.115, 19.214], [5.458, 9.725, 16.624], [7.007, 3.484, 21.616], [5.038, 7.092, 19.32], [5.534, 6.984, 23.002], [1.094, 3.958, 13.394], [5.535, 3.485, 23.009], [8.123, 1.736, 21.901], [8.081, 5.161, 19.8], [5.453, 5.108, 19.013], [1.758, 3.487, 21.618], [0.721, 0.239, 18.92], [10.201, 8.087, 17.804], [9.535, 6.986, 21.412], [7.007, -0.015, 21.614], [2.998, 5.145, 19.79], [3.302, 8.714, 19.814], [9.364, 0.031, 19.313], [0.282, 3.487, 23.007], [7.097, 9.126, 17.506], [2.871, 5.238, 21.902], [1.427, 5.239, 23.425], [9.539, -0.01, 21.417], [8.453, 3.178, 17.457], [4.285, 6.984, 21.418], [6.68, 1.733, 23.428], [4.367, 0.035, 19.308], [8.428, 8.774, 19.691], [0.472, 1.545, 16.363], [1.82, 1.541, 17.972], [5.398, 1.744, 18.797], [1.759, 8.182, 15.744], [6.96, 7.19, 18.184], [1.392, 5.569, 16.586], [0.282, 6.986, 22.999], [3.983, 7.199, 17.658], [1.754, 6.987, 21.607], [4.238, 8.735, 23.374], [8.121, 8.736, 21.894], [10.529, 6.893, 16.132], [8.536, 1.782, 19.829], [7.005, 6.986, 21.606], [1.429, 8.734, 23.424], [8.962, 6.839, 18.965], [9.486, 8.737, 23.369], [4.236, 5.239, 23.379], [4.672, 7.796, 14.914], [2.992, 4.796, 14.774], [9.914, 7.17, 12.64], [0.831, 10.074, 15.696], [7.969, 8.75, 15.63], [7.775, 8.202, 10.685], [1.486, 8.301, 18.87], [3.073, 3.331, 17.727], [5.247, 1.67, 16.093], [10.035, 5.907, 14.347], [1.946, 2.951, 11.364], [3.183, -0.01, 17.542], [6.823, 5.231, 16.488]]}, "run_times": ["melt and quench of 2 cells with the learned potential PET-MAD, 64 runs (156 atoms): 1,989 to 6,281 s each on 4 vCPUs (AMD EPYC, Intel Xeon).", "r²SCAN relaxation, 124 runs (156 atoms): 122 to 889 s each on 16 vCPUs (AMD EPYC, Intel Xeon).", "HSE06 single point, 4 runs (156 atoms): 450 to 810 s each on 16 vCPUs (AMD EPYC, Intel Xeon)."]}